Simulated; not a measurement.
{"formula": "Cs2Pd(N3)4", "space_group": "P2_1/c", "property": "point defect", "of": {"defect": "Pd vacancy"}, "method": {"name": "r²SCAN supercell at one k-point, searched from several starting structures in PBEsol, corrected for its size, and set against HSE06's band edges", "program": "VASP 6.6.1, with our DFT code for the band edges and the permittivity, and pydefect 0.10.1 for the correction"}, "notes": ["Charges from +2 to −2 were calculated, in a supercell of 60 atoms whose images lie 10.2 Å apart. There, at one mean-value k-point, away from Γ, VASP relaxed 17 defect structures with PBEsol, and then, with r²SCAN, the best at each charge that the defect held. A relaxation stops, often at its first step in the second functional, once it is predicted to gain under 4 meV more in the first or 8 meV in the second, and that gain is counted. One that runs out of steps may have up to 50 meV left. The size correction (after Kumagai and Oba) uses a static permittivity of 4.9 to 9.6 by axis.", "The remaining notes are on the crystal's structure and ground state.", "r²SCAN makes azides too stable beside N₂. So an azide can seem stable though the real one would release energy by giving off N₂.", "The gap in r²SCAN is typically 20 to 30% too narrow, by our tests."], "caution": "Some of these results are doubtful; see the notes after them.", "values": {"stable_charges": null, "transition_levels": null, "formation_energy_with_fermi_level_at_valence_band_top_eV": null, "formation_energy_with_fermi_level_in_mid_gap_eV": null}, "structure": {"cell": {"a": 7.158, "b": 7.331, "c": 11, "beta": 104.83}, "sites": [["Cs", "4e", 0.2901, 0.161, 0.3184], ["Pd", "2a", 0, 0, 0], ["N", "4e", 0.1336, 0.5731, 0.3649], ["N", "4e", 0.1585, 0.6794, 0.6265], ["N", "4e", 0.1928, 0.6685, 0.0993], ["N", "4e", 0.2343, 0.5198, 0.0825], ["N", "4e", 0.2935, 0.6348, 0.3887], ["N", "4e", 0.4471, 0.6945, 0.4025]], "relaxed_in": "r²SCAN", "starting_structure": "a calculated one from the Open Quantum Materials Database"}, "ground_state": {"method": "r²SCAN", "program": "our DFT code", "energy_above_hull_meV_per_atom": 285, "magnetic_order": "none"}, "notes_on_the_results": {"notes": ["The band edges are HSE06's, by our DFT code, 3.0 eV apart. Aligned by the mean electrostatic potential, HSE06's valence-band top lies 0.60 eV below r²SCAN's, and its conduction-band bottom 0.50 eV above r²SCAN's, whose gap is 1.91 eV with the supercell's settings. Unless it is said below, a deep level stays put while those edges move, so its depth changes by that edge's shift.", "The defect's levels aren't settled, since at a charge of 0 and −2 the whole cell rearranged. Started from the same rearrangement, the perfect supercell gains nothing that matters in PBEsol, so the rearrangement is the defect's own, and reaches too far for this cell.", "The study goes on without counting those runs of the defect, so none of the numbers below is settled. As the Fermi level rises through the gap, the defect's charge goes from +1 to −1, then −2. (+1/−1) lies 0.74 eV above the valence-band top and 2.26 eV below the conduction-band bottom. It takes more than one electron at once (negative U), and there the charge 0 lies 0.18 eV higher. (−1/−2) lies 1.40 eV above the valence-band top and 1.60 eV below the conduction-band bottom.", "At a charge of −1, with one unpaired electron and 79% of the atoms' spin on eight N, its 4 nearest N (at first 2.04 Å away) move by 0.3 to 0.5 Å outwards. At a charge of +1, with one unpaired electron and 87% of the atoms' spin on four N, its 4 nearest N (at first 2.04 Å away) move by up to 0.3 Å inwards, and two N have formed a bond of 1.46 Å. At a charge of −2, its 4 nearest N (at first 2.04 Å away) move by 0.3 to 0.6 Å outwards.", "Formation energy, not settled: 2.21 eV with the Fermi level in mid-gap (2.32 eV at the valence-band top and −0.79 eV at the conduction-band bottom), with a chemical potential, counted from the element at 0 K, of 0.00 eV for Pd, in equilibrium with elemental Pd. By these energies the crystal can't form from N₂ at 1000 K and 1 bar (−1.03 eV for N), so, of the growths that its competing phases allow, the one that needs the least of that gas is taken, whether or not it is the best. Where the energy is below zero, the defect would form until it had moved the Fermi level. These energies put the crystal 278 meV per atom above its competing phases of other formulas, so it is taken as level with them, which narrows the chemical potentials' range or fixes them.", "At a charge of −1 the defect can capture an electron from the conduction-band bottom, which frees 1.60 eV. Its luminescence isn't settled, since its levels aren't, so these numbers are only for information. The atoms then move, by 4.0 amu^½ Å in mass-weighted distance, and give 0.49 eV to phonons, so the emission peaks at 1.11 eV. Of that relaxation, 0.33 eV is the correction for the cell's size, mostly for the ions' polarisation beyond it. The motion and its forces are only those within the cell. By the forces that set off that motion, the phonons' mean energy is 46 meV, and so the Huang–Rhys factor is 11. That makes the band 0.36 eV wide at half its height in the cold, and 0.42 eV at 300 K. The two states' parabolas cross 0.62 eV up, which is the classical barrier to capture without light. Any error in HSE06's gap passes into these energies.", "At a charge of +2, 0 and −2 at least one starting structure didn't settle, or rearranged the whole cell, and is left out.", "These further numbers aren't settled. States at a charge of 0 and −2 aren't counted, since the whole cell rearranged. If they are counted, then by r²SCAN's own states, at +2, +1, 0, −1 and −2, the charge is 0 throughout the gap, and the uncounted state at a charge of −2 misses being stable by 2.19 eV. The formation energy in mid-gap is then −2.97 eV, under the conditions of growth that favour the defect most."], "on_the_method": {"known_error": "This sort of defect wasn't checked systematically, but donors' levels deeper than 0.1 eV were 0.4 eV from measured ones on average, and anion vacancies' 0.6 eV; formation energies were 0.5 eV off for Schottky and Frenkel pairs, nearly all in halides, and a like calculation of neutral oxygen vacancies was 0.8 eV off."}}, "run_times": {"this_property": ["Our DFT code, r²SCAN single point (30 atoms, 24 k-points): 10 s on 4 vCPUs (AMD EPYC).", "Our DFT code, HSE06 single point with band energies (30 atoms, 24 k-points, bands at 2 k-points): 3.3 min on 32 vCPUs (Intel Xeon).", "Our DFT code, r²SCAN single point with band energies (30 atoms, 36 k-points, bands at 4 k-points): 7 s on 16 vCPUs (Intel Xeon).", "Our DFT code, r²SCAN DFPT Γ-point phonons, permittivity and Born charges with their ground state (30 atoms, 24 k-points, further k-points of its own for the field's response): 2.8 min on 16 vCPUs (Intel Xeon).", "pydefect, finite-size charge corrections, 19 runs: 2 to 3 s each on 4 vCPUs, summing to 44 s.", "Its runs, timed or not, include those on the perfect crystal, and any on an element, but not those behind its hull of competing phases."]}}